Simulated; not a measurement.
{"material": "amorphous SiO₂/largely crystalline HfO₂ with an oxide layer of 75% Tc and 25% Na", "family": "dipole layers between amorphous silica and largely crystalline hafnia", "design": {"dopant": "Na", "codopant": "Tc", "share": 75}, "added_cations_1e14_per_cm2": {"Na": 1.81, "Tc": 5.44}, "method": "Learned potentials made this structure. NEP89 quenched the two films, and PET-MAD relaxed them, and then, with every mass set to 25 u, melted the middle of the stack at 5000 K, held it at 3200 K for 4.5 ps, cooled it to 1400 K in 9 ps and then to 100 K, and relaxed it. r²SCAN at 500 eV (PAW, Γ point, dipole correction) then relaxed it for up to 12 steps, towards 0.12 eV/Å. Atoms tagged 0 stayed where the potentials put them, and those tagged 2 moved as one body. The undoped stacks' and crystalline oxides' values were calculated beforehand in the DFT code, with the same PAW files. A threshold shift is the vacuum step of a blank, which is the same stack with a layer of HfO₂, less this stack's. In trials with Tc alone, no chain of bonds joined the silica to the hafnia in 8 of 11 cells. The shift of such a cell is that of two separate faces with the oxide between them, and not of a bonded gate stack.", "check_against_measurements": "This method missed its check: for six elements, differences between mean shifts were 0.32 V off, where 0.25 was allowed and predicting no change gives 0.44. That supports a large change's direction, and not its size. The other quantities are unchecked. No measured shift was compared for Na. No measured shift was compared for Tc.", "limits": "There is no silicon channel, gate metal or fixed charge, and the layer was put at the interface by hand. The potentials have no explicit long-range electrostatics. PET-MAD's energies favour large dipoles more than r²SCAN's do, so it probably exaggerates differences between layers. The slab's free faces can set its gap. The melt's height is fixed by an assumed volume for each oxide, which the added thickness mostly repeats.", "note": "This is one small glass. Its step scatters from glass to glass by 0.6 to 1.2 V, depending on the layer, so only the mean of many is a prediction. A state's shares are as the DFT code divides it among the atoms, and another division would give other shares.", "zero_of_the_shifts": "The blank only adds HfO₂ to HfO₂, which should shift nothing, yet its vacuum step lies 0.26 ± 0.05 V from that of the stack with no layer, for an unknown cause. So the zero of these shifts is unsure by about that much, and those from the blank were mostly more negative than the measured ones.", "r2SCAN": {"vacuum_step_hafnia_less_silica_eV": 0.888, "slab_gap_eV": 0.304, "highest_filled_state_shares": {"Si": 0.0, "O": 0.96, "Hf": 0.04, "Na": 0.0, "Tc": 0.0}, "lowest_empty_state_shares": {"Si": 0.02, "O": 0.46, "Hf": 0.0, "Na": 0.0, "Tc": 0.51}, "threshold_shift_V": -2.971, "largest_force_left_eV_per_angstrom": 0.068, "dopants": {"Na": {"effective_coordination_number": 3.57, "oxygen_bond_angstrom": 2.365, "share_of_its_oxygens_on_Si": 0.62, "share_of_its_oxygens_on_Hf": 0.25}, "Tc": {"effective_coordination_number": 4.15, "oxygen_bond_angstrom": 1.753, "share_of_its_oxygens_on_Si": 0.18, "share_of_its_oxygens_on_Hf": 0.46}}, "Si_O_Si_bridges": 45, "oxygens_on_one_Si": 6, "O_O_bonds": 0}, "structure_from_the_learned_potentials": {"cell_angstrom": [10.5, 10.5, 31.0], "elements": "Si Si Si O O Si O Si O O O O O Si O Si O Si O O O Si O O Si O O O O O Si Si Si O Si Si O Si O O O O Si O Si O O O O O Si Si O O O Si Si O O O Si O O Si O O O O O O O O Hf O O O Hf O O O O O O O O O O O Hf Hf O O O O Hf O Hf Hf Hf Hf Hf O O O O Hf O Hf O Hf Hf O O O O Hf O O Hf O Hf Hf Hf O O Hf Hf O Hf Hf O O O O Hf O O O O O O O O O O O Na O Tc O O O O O O Tc O O Tc O O O O O O O Tc Tc O O Tc O O Na", "tags": "100000100111101010100010000011111100110000011010001111111110111101101000122212212212222111111221112121211212122211211122211221112212212111221221111111111111111111111111111111", "positions_angstrom": [[3.501, 4.934, 11.363], [4.351, 6.326, 8.656], [2.448, 8.462, 7.807], [2.838, 4.144, 5.967], [7.627, 9.33, 5.109], [5.653, 1.527, 7.557], [4.966, 0.884, 8.837], [7.677, 0.293, 5.804], [6.146, 0.677, 6.237], [0.404, 3.282, 12.779], [8.57, 9.432, 13.573], [4.572, 5.204, 12.534], [7.068, 5.99, 13.021], [7.079, 5.138, 5.91], [8.63, 1.198, 9.659], [1.261, 4.443, 6.217], [3.886, 6.012, 10.191], [0.442, 7.311, 6.158], [3.062, 0.707, 10.538], [1.574, 8.473, 6.424], [0.241, 3.421, 5.416], [9.214, 2.897, 5.732], [9.569, 4.936, 11.46], [8.537, 1.519, 5.073], [8.112, 7.9, 5.74], [5.745, 7.101, 8.498], [7.882, 7.853, 7.36], [10.353, 6.924, 7.609], [0.767, 3.403, 10.184], [10.309, 0.938, 13.714], [0.037, 7.872, 8.967], [9.935, 0.225, 9.857], [9.068, 6.413, 10.952], [10.394, 6.906, 10.216], [7.291, 6.694, 8.35], [4.309, 4.074, 6.646], [6.025, 4.86, 18.309], [6.318, 1.747, 13.206], [3.362, 9.729, 8.155], [4.557, 2.524, 6.958], [8.149, 4.062, 5.348], [8.451, 0.153, 7.222], [8.473, 1.536, 8.09], [9.715, 9.271, 9.155], [3.365, 0.695, 8.95], [7.405, 5.312, 7.501], [1.543, 8.383, 9.114], [3.285, 7.091, 7.722], [7.002, 2.208, 8.16], [9.685, 7.836, 5.305], [1.023, 2.005, 13.539], [0.595, 4.286, 11.534], [7.907, 6.387, 9.81], [6.168, 8.33, 13.901], [9.968, 0.01, 11.447], [9.103, 0.261, 12.834], [3.572, 1.783, 11.668], [0.456, 1.189, 8.984], [3.551, 3.315, 11.056], [4.376, 4.826, 8.08], [5.918, 4.884, 13.408], [3.823, 6.212, 19.552], [5.076, 1.431, 12.129], [1.145, 2.791, 8.747], [0.984, 4.418, 7.837], [2.574, 2.076, 8.392], [2.432, 1.603, 12.84], [9.368, 2.627, 7.33], [7.819, 1.247, 12.54], [7.318, 6.586, 5.175], [1.026, 5.926, 5.579], [5.529, 4.662, 5.72], [9.248, 9.952, 21.731], [3.751, 6.42, 24.104], [6.238, 1.174, 25.864], [3.751, 9.92, 24.106], [7.496, 2.822, 21.946], [6.281, 6.421, 23.907], [1.034, 6.416, 23.928], [7.76, 4.708, 22.398], [6.237, 4.672, 25.861], [3.439, 1.167, 25.924], [4.932, 1.182, 22.268], [8.678, 8.168, 25.927], [0.993, 4.667, 25.884], [6.238, 8.177, 25.857], [9.008, 2.914, 24.112], [3.597, 10.302, 20.172], [5.988, 9.955, 21.602], [9.301, 1.698, 19.009], [7.602, 8.681, 21.831], [10.42, 4.661, 22.339], [5.504, 8.601, 17.362], [6.28, 9.928, 23.903], [2.29, 6.418, 25.507], [9.082, 6.505, 20.523], [4.178, 6.528, 21.602], [5.796, 2.966, 18.524], [10.125, 1.165, 24.407], [2.491, 4.762, 19.274], [7.531, 9.919, 25.492], [7.741, 10.074, 17.719], [1.035, 9.919, 23.926], [6.06, 3.046, 20.631], [5.242, 0.813, 17.527], [2.29, 2.916, 25.507], [6.233, 0.506, 19.82], [10.122, 4.665, 24.41], [7.637, 0.751, 22.037], [7.531, 6.418, 25.494], [2.29, 9.918, 25.508], [9.007, 9.916, 24.11], [4.43, 6.393, 16.806], [10.237, 1.154, 22.358], [6.282, 2.917, 23.904], [0.607, 2.86, 21.65], [1.381, 2.386, 15.089], [2.282, 4.113, 21.232], [7.53, 2.915, 25.493], [3.438, 8.168, 25.923], [4.869, 4.67, 24.388], [5.64, 6.794, 18.612], [7.556, 6.582, 21.956], [1.035, 2.912, 23.925], [3.753, 2.919, 24.108], [0.559, 6.434, 21.652], [4.075, 2.887, 21.45], [4.916, 8.249, 22.29], [4.868, 8.172, 24.386], [4.87, 1.17, 24.387], [6.117, 6.388, 20.669], [0.994, 8.169, 25.884], [8.677, 4.665, 25.925], [5.596, 5.007, 14.957], [10.124, 8.168, 24.409], [4.625, 4.673, 22.309], [2.369, 1.594, 21.508], [7.761, 6.906, 18.308], [0.994, 1.169, 25.884], [8.68, 1.164, 25.926], [5.801, 8.71, 19.701], [9.008, 6.417, 24.115], [3.437, 4.669, 25.922], [9.13, 2.862, 20.698], [10.339, 7.321, 17.784], [3.031, 4.781, 14.76], [4.819, 10.051, 15.415], [8.739, 7.496, 12.072], [1.982, 0.338, 20.115], [2.658, 1.998, 17.41], [6.043, 1.13, 14.591], [2.002, 10.323, 15.819], [3.849, 3.139, 19.453], [1.605, 0.011, 18.449], [6.514, 3.408, 12.979], [1.458, 1.255, 16.536], [9.408, 4.735, 18.019], [9.206, 10.459, 19.841], [9.368, 6.288, 18.671], [7.649, 2.383, 18.256], [10.066, 8.076, 22.314], [10.317, 1.395, 17.154], [4.689, 3.277, 16.624], [1.911, 5.208, 11.73], [2.586, 4.653, 17.295], [1.032, 9.72, 20.955], [4.022, 4.818, 16.119], [6.155, 10.021, 18.278], [0.835, 2.033, 19.709], [2.349, 7.132, 21.572], [7.717, 7.706, 13.666], [0.752, 5.712, 19.676], [8.37, 7.176, 15.101], [8.004, 3.076, 11.127]]}, "structure_after_r2SCAN": {"cell_angstrom": [10.5, 10.5, 31.0], "elements": "Si Si Si O O Si O Si O O O O O Si O Si O Si O O O Si O O Si O O O O O Si Si Si O Si Si O Si O O O O Si O Si O O O O O Si Si O O O Si Si O O O Si O O Si O O O O O O O O Hf O O O Hf O O O O O O O O O O O Hf Hf O O O O Hf O Hf Hf Hf Hf Hf O O O O Hf O Hf O Hf Hf O O O O Hf O O Hf O Hf Hf Hf O O Hf Hf O Hf Hf O O O O Hf O O O O O O O O O O O Na O Tc O O O O O O Tc O O Tc O O O O O O O Tc Tc O O Tc O O Na", "tags": "100000100111101010100010000011111100110000011010001111111110111101101000122212212212222111111221112121211212122211211122211221112212212111221221111111111111111111111111111111", "positions_angstrom": [[3.491, 4.966, 11.389], [4.351, 6.326, 8.656], [2.448, 8.462, 7.807], [2.838, 4.144, 5.967], [7.627, 9.33, 5.109], [5.653, 1.527, 7.557], [4.977, 0.872, 8.832], [7.677, 0.293, 5.804], [6.146, 0.677, 6.237], [0.433, 3.315, 12.813], [8.524, 9.507, 13.519], [4.527, 5.244, 12.579], [7.02, 6.126, 12.808], [7.079, 5.138, 5.91], [8.621, 1.196, 9.653], [1.261, 4.443, 6.217], [3.892, 6.016, 10.189], [0.442, 7.311, 6.158], [3.105, 0.728, 10.564], [1.574, 8.473, 6.424], [0.241, 3.421, 5.416], [9.214, 2.897, 5.732], [9.565, 4.955, 11.482], [8.537, 1.519, 5.073], [8.112, 7.9, 5.74], [5.745, 7.101, 8.498], [7.882, 7.853, 7.36], [10.353, 6.924, 7.609], [0.747, 3.424, 10.199], [10.327, 0.985, 13.745], [0.037, 7.874, 8.974], [9.935, 0.245, 9.877], [9.074, 6.429, 10.963], [10.401, 6.878, 10.193], [7.291, 6.694, 8.35], [4.309, 4.074, 6.646], [6.442, 5.326, 18.641], [6.335, 1.879, 13.232], [3.362, 9.729, 8.155], [4.557, 2.524, 6.958], [8.149, 4.062, 5.348], [8.451, 0.153, 7.222], [8.473, 1.536, 8.09], [9.724, 9.279, 9.181], [3.375, 0.694, 8.974], [7.405, 5.312, 7.501], [1.544, 8.383, 9.109], [3.285, 7.091, 7.722], [7.002, 2.208, 8.16], [9.685, 7.836, 5.305], [1.05, 2.055, 13.62], [0.591, 4.303, 11.562], [7.916, 6.402, 9.806], [6.041, 8.522, 13.459], [9.966, 0.074, 11.463], [9.113, 0.367, 12.851], [3.583, 1.822, 11.708], [0.451, 1.21, 8.996], [3.542, 3.346, 11.064], [4.376, 4.826, 8.08], [5.928, 5.01, 13.41], [4.269, 6.655, 19.879], [5.099, 1.512, 12.154], [1.152, 2.801, 8.779], [0.984, 4.418, 7.837], [2.578, 2.075, 8.417], [2.435, 1.641, 12.86], [9.368, 2.627, 7.33], [7.842, 1.366, 12.558], [7.318, 6.586, 5.175], [1.026, 5.926, 5.579], [5.529, 4.662, 5.72], [9.711, 10.488, 22.053], [4.182, 6.929, 24.454], [6.669, 1.683, 26.213], [4.182, 10.428, 24.455], [7.877, 3.317, 22.308], [6.711, 6.929, 24.256], [1.464, 6.925, 24.277], [8.193, 5.203, 22.75], [6.668, 5.18, 26.21], [3.87, 1.675, 26.274], [5.368, 1.676, 22.603], [9.109, 8.677, 26.276], [1.424, 5.176, 26.233], [6.669, 8.685, 26.206], [9.438, 3.422, 24.462], [4.036, 10.956, 20.35], [6.452, 10.428, 21.991], [9.709, 2.302, 19.36], [8.075, 9.185, 22.166], [10.856, 5.18, 22.694], [5.848, 9.03, 17.775], [6.711, 10.436, 24.252], [2.721, 6.926, 25.856], [9.538, 7.017, 20.9], [4.62, 7.019, 21.949], [6.188, 3.44, 18.841], [10.556, 1.674, 24.756], [2.905, 5.228, 19.654], [7.962, 10.427, 25.841], [8.074, 10.445, 18.04], [1.465, 10.427, 24.276], [6.46, 3.5, 20.944], [5.59, 1.289, 17.916], [2.72, 3.424, 25.856], [6.772, 0.928, 20.181], [10.553, 5.174, 24.759], [8.092, 1.261, 22.417], [7.962, 6.927, 25.843], [2.72, 10.426, 25.857], [9.438, 10.425, 24.46], [4.952, 6.8, 16.92], [10.688, 1.669, 22.699], [6.713, 3.425, 24.254], [1.016, 3.387, 22.013], [1.428, 2.466, 15.137], [2.737, 4.616, 21.603], [7.961, 3.423, 25.842], [3.869, 8.676, 26.273], [5.3, 5.178, 24.737], [6.086, 7.249, 18.995], [7.983, 7.078, 22.336], [1.466, 3.42, 24.274], [4.184, 3.427, 24.458], [0.999, 6.964, 22.031], [4.501, 3.371, 21.789], [5.361, 8.737, 22.646], [5.299, 8.68, 24.735], [5.301, 1.678, 24.736], [6.563, 6.873, 21.024], [1.425, 8.678, 26.234], [9.108, 5.173, 26.274], [5.806, 5.26, 14.953], [10.554, 8.676, 24.758], [5.069, 5.159, 22.647], [2.771, 2.093, 21.846], [8.22, 7.295, 18.707], [1.425, 1.678, 26.233], [9.111, 1.673, 26.275], [6.148, 9.183, 20.094], [9.439, 6.926, 24.464], [3.868, 5.178, 26.271], [9.535, 3.385, 21.081], [10.791, 7.652, 18.119], [3.272, 5.221, 15.081], [4.918, 10.566, 15.977], [8.817, 7.565, 12.05], [2.418, 0.964, 20.361], [2.896, 2.62, 17.397], [6.08, 1.3, 14.633], [2.341, 10.648, 16.188], [4.224, 3.584, 19.766], [2.006, 0.65, 18.666], [6.514, 3.531, 12.953], [1.726, 1.617, 16.779], [9.836, 5.081, 18.481], [9.631, 11.064, 20.172], [9.827, 6.669, 19.068], [8.033, 2.847, 18.557], [10.547, 8.623, 22.652], [10.618, 1.811, 17.441], [5.096, 3.777, 16.914], [1.898, 5.243, 11.719], [3.002, 5.21, 17.648], [1.506, 10.29, 21.169], [4.332, 5.263, 16.391], [6.518, 10.485, 18.659], [1.28, 2.662, 20.011], [2.794, 7.615, 21.858], [7.573, 7.851, 13.49], [1.155, 6.151, 20.055], [7.905, 7.356, 15.037], [7.963, 3.164, 11.123]]}, "run_times": ["melt and quench of 2 cells with the learned potential PET-MAD, 64 runs (174 atoms): 2,402 to 5,936 s each on 4 vCPUs (AMD EPYC, Intel Xeon).", "r²SCAN relaxation, 128 runs (174 atoms): 200 to 1,229 s each on 16 vCPUs (AMD EPYC, Intel Xeon).", "HSE06 single point, 3 runs (174 atoms): 1,116 to 1,695 s each on 16 vCPUs (Intel Xeon)."]}